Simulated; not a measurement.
{"step": "Al(C2H5)* → Al* + C2H5*", "face": "γ-TiAl(110)", "about": "Part of a network of reactions for the thermal atomic layer deposition of TiAl on itself. The slab was cut from the crystal at rev-vdW-DF2's lattice (a = 2.808, c = 4.064 Å), and is 8.4 Å thick, with its lowest 57% of atoms held and Al outermost. Its indices are those of the usual four-atom cell, whose a is √2 times that one. In rev-vdW-DF2 it had the lowest surface energy, by only 1 to 3%, of 8 endings of 5 low-index faces that aren't polar, each in its smallest cell, at chemical potentials midway between those of the film's equilibria with its two neighbouring solids. In rev-vdW-DF2's tests of this slab with Cl, CO and an adatom, a finer k-mesh than the energies' moved an energy of adsorption by up to 0.02 eV (1.3%), a wider cell (where the site was the same) by 0.02 eV (1.4%), and more held layers by 0.09 eV (6.0%), where the percentages are of those energies' mean size. The film is taken to be this form of the crystal, though it may grow in another, or be amorphous. The clean slab has no moment in rev-vdW-DF2, but r²SCAN+rVV10 has a magnetic state that is 5 meV an atom lower, which isn't used.", "method": "Plane-wave PAW DFT in our DFT code. rev-vdW-DF2 made the structures and vibrations, from starts that learned potentials proposed, and r²SCAN+rVV10, optB88-vdW and RPBE are single points on those structures. optB88-vdW is close kin to rev-vdW-DF2, so their agreement shows little, and RPBE has no dispersion, so it binds large fragments too weakly. A star marks what is adsorbed. Each fragment is alone in its cell on a clean face, where a film that grows is crowded and rough. Energies are electronic, with no zero-point energy unless they say so. The slab is Al48Ti36, with its lowest 48 atoms held, in a cell of 1.37 nm² by 27.5 Å, with a dipole correction. Its k-mesh is 2×2 shifted for structures and 3×3 for energies, which are extrapolated from a Gaussian smearing of 0.2 eV. Each energy had a search for lower electronic states. rev-vdW-DF2's also tested for a magnet, and the other methods have spin only where it found one. Wavenumbers are with the slab held still, so by the reduced mass the stretch of a bond to one of its atoms is too low, by up to about half where that atom is much the lighter. Reactants and products are each at their lowest found, and apart, from runs that aren't among those timed here. Atoms count as bonded within 1.22 times the sum of their covalent radii plus 0.1 Å, and hollows of different stacking aren't told apart.", "search": "The learned potential PET-MAD began 18 scans and 40 guesses with the bonds half made, and refined the lowest, which it also tried at 24 other places. Another learned potential climbed from 32 copies of the lowest tops. DFT tried 3 of the lowest paths, and a lower one may exist. Moves between sites and conformers are taken to be faster than the step. One calculator jumped between all these structures, which is the likely cause of any warning on its trajectory's energy.", "known_errors": ["Against 15 barriers of small molecules on Ru, Rh, Ir and NiAl, derived from measurements (three are those of functionals that match molecular beams, one of them RPBE), the mean absolute error was 0.41 eV (46% of the mean size) in rev-vdW-DF2, 0.50 (55%) in r²SCAN+rVV10, 0.35 (39%) in optB88-vdW and 0.16 (18%) in RPBE. On average rev-vdW-DF2 put the 7 from the gas 0.56 eV (77%) too low, the 5 splittings on the surface 0.29 eV (31%) too low and the 3 recombinations 0.28 eV (22%) too high. In rev-vdW-DF2, 29 differences between them of over 0.2 eV (0.87 on average) were 58% off, and 86% had the right sign. So rev-vdW-DF2 missed our pass mark (0.2 eV and 25%, with differences under 50% off and 85% right in sign). RPBE met it. Trends between faces are barely tested. No measured case had a halogen, a precursor or a large ligand, or was on Mo or a silicide.", "In all 26 whole reactions that were checked against tabulated enthalpies (of metal halides, carbonyls and RuO₄), all four methods put the way from the gaseous precursor to the film too far uphill, by a mean 1.6 to 1.9 eV a molecule (47% to 57% of the mean size). Their spread doesn't show this error, and how it's shared among the steps is unknown.", "A random 162 steps were searched again on PET-MAD alone, about three times as hard and from another seed. In rev-vdW-DF2 its top was over 0.1 eV lower (about 14% of a typical barrier) in 24, and that much higher in 11. Only 10 of the lower ones were converged saddles that lead to the products, and those were at most 0.5 eV lower.", "As a test of the program alone, VASP made r²SCAN+rVV10 single points on the same structures for 1099 steps of smaller fragments without spin. Its barriers differed from our DFT code's by a mean 0.004 eV (0.6% of their mean size), and by at most 0.03."], "outcome": "The top is a saddle that was converged on DFT's forces, with a negative curvature along its mode. DFT relaxations from its two sides gave the structures before and after it. Those could stop at 0.05 eV/Å, so either may be a shelf and no true minimum.", "top_above_the_reactants_eV": {"rev-vdW-DF2": 1.17, "r²SCAN+rVV10": 1.34, "optB88-vdW": 1.17, "RPBE": 1.31, "range": "0.17 eV, 14% of their mean size (0.17 eV without RPBE)"}, "reaction_energy_eV": {"rev-vdW-DF2": 1.05, "r²SCAN+rVV10": 1.23, "optB88-vdW": 1.02, "RPBE": 1.11, "range": "0.21 eV, 19% of their mean size (0.21 eV without RPBE)", "signs": "agree"}, "rates": {"about": "By transition-state theory, at kT/h over the highest in free energy of the top and the two sides, with no tunnelling, diffusion or count of equivalent paths. Where two fragments meet, a constant is per site, and is to be multiplied by both coverages. The adsorbate's atoms vibrate harmonically on a rigid slab, with imaginary modes and those under 50 cm⁻¹ raised to that, which understates the entropy of what is loosely bound.", "°C": [200, 300, 400], "forward": {"rev-vdW-DF2_zero_point_change_to_the_top_eV": -0.05, "rev-vdW-DF2_prefactor_over_the_top_at_300_°C_per_s": "2.1e+12", "log10_rate_constant_per_s": {"rev-vdW-DF2": [0.3, 2.4, 3.9], "r²SCAN+rVV10": [-1.5, 0.9, 2.6], "optB88-vdW": [0.3, 2.4, 3.9], "RPBE": [-1.2, 1.2, 2.9], "range": [1.8, 1.5, 1.3], "range_without_RPBE": [1.8, 1.5, 1.3]}}, "backward": {"rev-vdW-DF2_zero_point_change_to_the_top_eV": -0.02, "rev-vdW-DF2_prefactor_over_the_top_at_300_°C_per_s": "1.9e+12", "log10_rate_constant_per_s": {"rev-vdW-DF2": [11.2, 11.4, 11.5], "r²SCAN+rVV10": [11.2, 11.4, 11.5], "optB88-vdW": [10.9, 11.1, 11.3], "RPBE": [10.3, 10.7, 10.9], "range": [0.9, 0.7, 0.6], "range_without_RPBE": [0.3, 0.3, 0.2]}}}, "in_rev-vdW-DF2": {"apart": {"Al(C2H5)*": "Al to 4 Al and 1 Ti", "Al*": "Al to 4 Al and 1 Ti", "C2H5*": "C to 1 Al"}, "along_the_path": {"before": {"eV_against_the_top_on_the_structures_mesh": -1.14, "parting_Al1–C2_Å": 1.99, "bonded": "Al to 4 Al and 1 Ti"}, "top": {"eV_against_the_top_on_the_structures_mesh": 0.0, "parting_Al1–C2_Å": 2.77, "bonded": "Al to 4 Al and 1 Ti; C to 1 Al"}, "after": {"eV_against_the_top_on_the_structures_mesh": -0.09, "parting_Al1–C2_Å": 3.53, "bonded": "Al to 4 Al and 2 Ti; C to 1 Al"}}, "at_the_top": {"bonds_to_the_slab_Å": {"Al1–Ti(s)": [2.58], "Al1–Al(s)": [2.66, 2.69, 2.9, 2.97], "C2–Al(s)": [2.08]}, "own_bonds_Å": {"C2–H3": 1.11, "C2–H4": 1.11, "C2–C5": 1.53, "C5–H6": 1.1, "C5–H7": 1.11, "C5–H8": 1.1}, "bader_charge_e": -0.92, "bader_charges_e": {"Al1": -0.16, "C2": -0.67, "H3": -0.05, "H4": -0.01, "C5": 0.02, "H6": -0.01, "H7": -0.04, "H8": -0.01}, "work_function_eV": {"clean": 4.29, "with_it": 4.21}, "d_band_centre_of_the_bonded_atoms_when_clean_eV": 1.13, "largest_move_of_a_slab_atom_Å": 0.4, "wavenumbers_cm-1": "97i 51 70 93 172 207 221 228 391 501 856 920 980 1140 1189 1356 1374 1427 1440 2837 2888 2894 2949 2976", "structure_Å": "Al1 0.00 0.00 1.14; C2 -2.22 -1.10 2.38; H3 -1.24 -1.29 2.88; H4 -2.78 -2.04 2.56; C5 -2.93 0.07 3.07; H6 -3.94 0.22 2.65; H7 -2.38 1.02 2.93; H8 -3.04 -0.09 4.16; Ti(s) -0.15 0.32 -1.41; Al(s) 2.17 -1.09 0.05; Al(s) -2.30 -1.11 0.31; Al(s) 2.07 1.68 -0.01; Al(s) -2.11 1.74 -0.03"}}, "run_times": ["a search for a fragment's poses with the learned potential PET-MAD (92 atoms): 612 s on 16 vCPUs (Intel Xeon).", "a search for a step's saddles with the learned potential PET-MAD (92 atoms): 1,796 s on 16 vCPUs (Intel Xeon).", "rev-vdW-DF2 search for a saddle and its ends in our DFT code, with the learned potential PET-MAD choosing the steps, 2 runs (92 atoms): 394 to 654 s each on 16 vCPUs (AMD EPYC).", "rev-vdW-DF2 relaxation of a slab in our DFT code (84 atoms): 24 s on 16 vCPUs (AMD EPYC).", "rev-vdW-DF2 single point on a slab in our DFT code, with a search for lower electronic states, 3 runs (84 to 92 atoms): 22 to 432 s each on 16 vCPUs (AMD EPYC).", "r²SCAN+rVV10 single point on a slab in our DFT code, with a search for lower electronic states, 2 runs (84 to 92 atoms): 122 to 223 s each on 16 vCPUs (AMD EPYC, Intel Xeon).", "optB88-vdW single point on a slab in our DFT code, with a search for lower electronic states, 2 runs (84 to 92 atoms): 37 to 67 s each on 16 vCPUs (AMD EPYC).", "RPBE single point on a slab in our DFT code, with a search for lower electronic states, 2 runs (84 to 92 atoms): 27 to 148 s each on 16 vCPUs (AMD EPYC, Intel Xeon).", "searches for saddles and their ends with a learned potential, and not DFT (92 atoms): 12 s on one shared H100.", "rev-vdW-DF2 force constants of an adsorbate by finite differences in our DFT code, 2 runs (92 atoms): 409 to 581 s each on 16 vCPUs (AMD EPYC)."]}